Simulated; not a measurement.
{"pair": "N–Zr", "atomic_numbers": [7, 40], "series": ["Short-range repulsion between N and another atom", "Short-range repulsion between Zr and another atom"], "about": "The energy of two neutral atoms as they're pushed together, over that of the separate atoms in the same method. It sets how an ion scatters and slows in plasma etching, sputtering and implantation. Each value is that of the lowest electronic state found with the nuclei at rest. A real collision can be too fast to stay in that state, and can eject electrons, and in a solid the neighbours change the last few eV.", "method": "All-electron calculations in PySCF, spin-unrestricted, with scalar relativity (spin-free X2C), Gaussian nuclei, density fitting and no spin–orbit coupling. The basis is Dyall's uncontracted all-electron triple-zeta one, to which we added even-tempered diffuse functions, and d and f functions in its gaps. It has no counterpoise correction. Of the functionals, r²SCAN is the main one, and only ωB97M-V has a term for dispersion.", "search": "At each distance r²SCAN searched the spins and the numbers of filled σ, π, δ and φ orbitals, in the like double-zeta basis, with real orbitals and the symmetry C2v. It moved one electron at a time, tried the neighbouring distances' configurations and orbitals, and tried opposite spins on the two atoms. The other methods ranked up to twelve of its configurations within 2 eV of its lowest, in that basis. Its own lowest few and each of theirs were then run in the triple-zeta basis, where each method gives its lowest. They all start from r²SCAN's orbitals, so they can miss a state that it puts higher or lacks, as where Hartree–Fock would part the two spins further, or slide into another of the same symmetry. No solution's stability was tested, so one may be a saddle point, and too high. For each free atom, up to eight within 2 eV were run in every method. A d-block atom was also run from every high-spin filling of its s and d orbitals, and of their hybrids. Under about 100 eV, Hartree–Fock then made a like search of its own for the pair, and gives the lower of its two results. MP2 and CCSD(T) weren't run on that search's states.", "correlated_methods": "CCSD(T) is unrestricted MP2 in the triple-zeta basis, plus the difference between CCSD(T) and MP2 in the double-zeta one, without its highest empty orbitals. For the pair it's the lowest over the configurations that are lowest in r²SCAN, ωB97M-V or MP2. A run with an amplitude over 0.6 has broken down, and isn't counted, for the pair or for an atom. CCSD(T) also needs the same Hartree–Fock determinant in both bases. So under 100 eV it isn't given where a jump in the difference between their MP2 correlation energies suggests otherwise, as at about 0.2% of points. MP2 and CCSD(T) correlate the outer 27 of the 47 electrons, and are given only at distances where a gap still lies between those and the rest. In MP2 tests of four heavy pairs that freeze shallow shells, that raised the repulsion by up to 4% at 20 to 110 eV, and by up to 16% at a few eV.", "formulas": "ZBL, Kr–C and Molière aren't calculations of this pair. They're the general screened Coulomb formulas that simulators of sputtering and implantation use, with the last two on Firsov's screening length, as in SDTrimSP's manual (Mutzke et al., report IPP 2019-02).", "numerical_checks": "A sample of 89 pairs was searched again, about twice as widely. Atoms with open d shells are the hardest to search, and there is one such atom in 39 of those pairs, and two in 14. Of the sample's 1845 distances, the second search was over 0.05 eV lower at 5 (at worst by 0.08 eV, for Mg–La at 2.2 Å, or 4% of its energy of 2.11 eV), and the first at 4 (at worst by 0.12 eV, for Br–Zr at 2 Å, or 7.1% of its energy of -1.67 eV). At 24 test geometries of 12 pairs, a much finer grid, exact integrals on the same density, and dropping fewer nearly dependent functions each moved r²SCAN's repulsion by at most 0.004 eV, and at most 0.7%.", "lab_check": "This sort of pair hasn't been checked against measurements, which we have only for pairs of noble gases. Pairs of noble gases missed our check against 26 curves of 14 pairs, which were fitted to the scattering of fast beams between 1954 and 1974, and mostly come from one review (Leonas, Sov. Phys. Usp. 15, 266 (1973)). At the middles of those curves, from 0.4 to 78 eV, r²SCAN's closest approach is off by a mean 5.4% (the mark was 5%, the signed mean is +3.7% and the worst 13%), CCSD(T)'s by 5.4% and the ZBL formula's by 9.7%. In its changes between pairs, of a mean 0.61 Å, r²SCAN is off by 21% (the mark was a third), with the right sign in 219 of the 222 over 0.1 Å.", "doubts": ["CCSD(T) puts the free Zr atom's configuration that is lowest in r²SCAN 0.7 eV over another. So the two methods' curves end in unlike atoms, and r²SCAN's last few eV are less sure, as are the formulas' errors against them.", "Some of these results are doubtful; see the notes after them."], "free_atoms_in_r²SCAN": {"N": {"spin": 3, "highest_filled_level_eV": -8.89}, "Zr": {"spin": 4, "highest_filled_level_eV": -3.19, "spin_in_other_methods": {"LDA": 2, "ωB97M-V": 2, "Hartree–Fock": 2, "MP2": 2, "CCSD(T)": 2}}}, "energies_eV": [{"distance_Å": 0.15, "r²SCAN": 9283.0, "LDA": 9273.3, "PBE0": 9280.8, "ωB97M-V": 9283.2, "Hartree–Fock": 9288.6, "ZBL": 9457.5, "Kr–C": 9412.6, "Molière": 9029.7}, {"distance_Å": 0.2, "r²SCAN": 5435.1, "LDA": 5425.2, "PBE0": 5433.3, "ωB97M-V": 5435.6, "Hartree–Fock": 5442.3, "ZBL": 5452.5, "Kr–C": 5457.3, "Molière": 5273.5}, {"distance_Å": 0.25, "r²SCAN": 3497.4, "LDA": 3488.1, "PBE0": 3496.6, "ωB97M-V": 3498.6, "Hartree–Fock": 3508.0, "ZBL": 3413.0, "Kr–C": 3450.6, "Molière": 3387.0}, {"distance_Å": 0.3, "r²SCAN": 2312.8, "LDA": 2305.2, "PBE0": 2311.8, "ωB97M-V": 2313.5, "Hartree–Fock": 2320.5, "MP2": 2315.6, "CCSD(T)": 2316.8, "ZBL": 2257.6, "Kr–C": 2307.6, "Molière": 2320.4}, {"distance_Å": 0.35, "r²SCAN": 1576.6, "LDA": 1570.1, "PBE0": 1575.8, "ωB97M-V": 1577.3, "Hartree–Fock": 1582.9, "MP2": 1578.1, "CCSD(T)": 1579.2, "ZBL": 1555.5, "Kr–C": 1605.3, "Molière": 1664.3}, {"distance_Å": 0.4, "r²SCAN": 1108.7, "LDA": 1103.0, "PBE0": 1108.1, "ωB97M-V": 1109.5, "Hartree–Fock": 1114.4, "MP2": 1109.7, "CCSD(T)": 1110.8, "ZBL": 1106.3, "Kr–C": 1150.4, "Molière": 1234.1}, {"distance_Å": 0.45, "r²SCAN": 803.2, "LDA": 797.9, "PBE0": 802.7, "ωB97M-V": 804.1, "Hartree–Fock": 808.4, "MP2": 804.0, "CCSD(T)": 805.1, "ZBL": 807.4, "Kr–C": 844.0, "Molière": 937.9}, {"distance_Å": 0.5, "r²SCAN": 597.0, "LDA": 592.2, "PBE0": 596.5, "ωB97M-V": 597.9, "Hartree–Fock": 602.0, "MP2": 597.8, "CCSD(T)": 598.8, "ZBL": 601.8, "Kr–C": 631.3, "Molière": 726.1}, {"distance_Å": 0.6, "r²SCAN": 345.3, "LDA": 341.1, "PBE0": 344.8, "ωB97M-V": 346.0, "Hartree–Fock": 349.9, "MP2": 345.9, "CCSD(T)": 346.9, "ZBL": 351.7, "Kr–C": 370.1, "Molière": 452.6}, {"distance_Å": 0.7, "r²SCAN": 201.1, "LDA": 197.6, "PBE0": 200.6, "ωB97M-V": 201.6, "Hartree–Fock": 205.2, "MP2": 201.6, "CCSD(T)": 202.5, "ZBL": 216.4, "Kr–C": 227.9, "Molière": 292.5}, {"distance_Å": 0.8, "r²SCAN": 115.5, "LDA": 112.6, "PBE0": 115.1, "ωB97M-V": 115.8, "Hartree–Fock": 119.1, "MP2": 116.0, "CCSD(T)": 116.6, "ZBL": 138.4, "Kr–C": 145.8, "Molière": 193.6}, {"distance_Å": 0.9, "r²SCAN": 64.77, "LDA": 61.98, "PBE0": 64.18, "ωB97M-V": 64.55, "Hartree–Fock": 68.14, "MP2": 64.67, "CCSD(T)": 65.31, "ZBL": 91.15, "Kr–C": 96.09, "Molière": 130.4}, {"distance_Å": 1.0, "r²SCAN": 35.06, "LDA": 32.38, "PBE0": 34.28, "ωB97M-V": 34.45, "Hartree–Fock": 37.89, "MP2": 34.5, "CCSD(T)": 35.15, "ZBL": 61.47, "Kr–C": 64.82, "Molière": 88.95}, {"distance_Å": 1.1, "r²SCAN": 17.47, "LDA": 14.98, "PBE0": 16.74, "ωB97M-V": 16.87, "Hartree–Fock": 20.37, "MP2": 16.91, "CCSD(T)": 17.59, "ZBL": 42.28, "Kr–C": 44.54, "Molière": 61.32}, {"distance_Å": 1.2, "r²SCAN": 7.097, "LDA": 4.722, "PBE0": 6.435, "ωB97M-V": 6.555, "Hartree–Fock": 10.17, "MP2": 6.507, "CCSD(T)": 7.227, "ZBL": 29.58, "Kr–C": 31.06, "Molière": 42.63}, {"distance_Å": 1.3, "r²SCAN": 0.923, "LDA": -1.387, "PBE0": 0.34, "ωB97M-V": 0.464, "Hartree–Fock": 4.247, "MP2": 0.265, "CCSD(T)": 1.05, "ZBL": 21.01, "Kr–C": 21.91, "Molière": 29.84}, {"distance_Å": 1.4, "r²SCAN": -2.701, "LDA": -4.975, "PBE0": -3.2, "ωB97M-V": -3.061, "Hartree–Fock": 0.9, "MP2": -3.476, "CCSD(T)": -2.598, "ZBL": 15.13, "Kr–C": 15.6, "Molière": 21.02}, {"distance_Å": 1.5, "r²SCAN": -4.696, "LDA": -6.946, "PBE0": -5.108, "ωB97M-V": -4.945, "Hartree–Fock": -0.815, "MP2": -5.629, "CCSD(T)": -4.634, "ZBL": 11.03, "Kr–C": 11.2, "Molière": 14.88}], "closest_approach": {"about": "The turning point of a head-on collision with that energy in the centre-of-mass frame, by interpolating each method's energies.", "values": [{"energy_eV": 1, "distance_Å": {"r²SCAN": 1.298, "LDA": 1.254, "PBE0": 1.286, "ωB97M-V": 1.289, "Hartree–Fock": 1.396, "MP2": 1.285, "CCSD(T)": 1.301, "ZBL": 2.397, "Kr–C": 2.274, "Molière": 2.319}, "formulas'_errors_in_%_of_r²SCAN's_distance": {"ZBL": 84.6, "Kr–C": 75.2, "Molière": 78.6}, "of_the_methods_but_Hartree–Fock": {"spread_in_%_of_r²SCAN's_distance": 3.6, "against_ZBL": "all stop the atoms closer together"}}, {"energy_eV": 3, "distance_Å": {"r²SCAN": 1.26, "LDA": 1.223, "PBE0": 1.25, "ωB97M-V": 1.252, "Hartree–Fock": 1.331, "MP2": 1.25, "CCSD(T)": 1.262, "ZBL": 1.955, "Kr–C": 1.914, "Molière": 1.979}, "formulas'_errors_in_%_of_r²SCAN's_distance": {"ZBL": 55.2, "Kr–C": 51.9, "Molière": 57.1}, "of_the_methods_but_Hartree–Fock": {"spread_in_%_of_r²SCAN's_distance": 3.1, "against_ZBL": "all stop the atoms closer together"}}, {"energy_eV": 10, "distance_Å": {"r²SCAN": 1.166, "LDA": 1.142, "PBE0": 1.159, "ωB97M-V": 1.16, "Hartree–Fock": 1.202, "MP2": 1.16, "CCSD(T)": 1.168, "ZBL": 1.532, "Kr–C": 1.535, "Molière": 1.617}, "formulas'_errors_in_%_of_r²SCAN's_distance": {"ZBL": 31.3, "Kr–C": 31.6, "Molière": 38.6}, "of_the_methods_but_Hartree–Fock": {"spread_in_%_of_r²SCAN's_distance": 2.2, "against_ZBL": "all stop the atoms closer together"}}, {"energy_eV": 30, "distance_Å": {"r²SCAN": 1.024, "LDA": 1.011, "PBE0": 1.02, "ωB97M-V": 1.021, "Hartree–Fock": 1.039, "MP2": 1.021, "CCSD(T)": 1.024, "ZBL": 1.196, "Kr–C": 1.21, "Molière": 1.299}, "formulas'_errors_in_%_of_r²SCAN's_distance": {"ZBL": 16.8, "Kr–C": 18.2, "Molière": 26.8}, "of_the_methods_but_Hartree–Fock": {"spread_in_%_of_r²SCAN's_distance": 1.3, "against_ZBL": "all stop the atoms closer together"}}, {"energy_eV": 100, "distance_Å": {"r²SCAN": 0.825, "LDA": 0.82, "PBE0": 0.825, "ωB97M-V": 0.826, "Hartree–Fock": 0.832, "MP2": 0.826, "CCSD(T)": 0.827, "ZBL": 0.877, "Kr–C": 0.89, "Molière": 0.969}, "formulas'_errors_in_%_of_r²SCAN's_distance": {"ZBL": 6.3, "Kr–C": 7.8, "Molière": 17.4}, "of_the_methods_but_Hartree–Fock": {"spread_in_%_of_r²SCAN's_distance": 0.8, "against_ZBL": "all stop the atoms closer together"}}, {"energy_eV": 300, "distance_Å": {"r²SCAN": 0.626, "LDA": 0.624, "PBE0": 0.626, "ωB97M-V": 0.626, "Hartree–Fock": 0.629, "MP2": 0.626, "CCSD(T)": 0.627, "ZBL": 0.632, "Kr–C": 0.642, "Molière": 0.694}, "formulas'_errors_in_%_of_r²SCAN's_distance": {"ZBL": 0.9, "Kr–C": 2.6, "Molière": 10.9}, "of_the_methods_but_Hartree–Fock": {"spread_in_%_of_r²SCAN's_distance": 0.5, "against_ZBL": "all stop the atoms closer together"}}, {"energy_eV": 1000, "distance_Å": {"r²SCAN": 0.4156, "LDA": 0.4147, "PBE0": 0.4155, "ωB97M-V": 0.4157, "Hartree–Fock": 0.4164, "MP2": 0.4157, "CCSD(T)": 0.4159, "ZBL": 0.4156, "Kr–C": 0.4222, "Molière": 0.438}, "formulas'_errors_in_%_of_r²SCAN's_distance": {"ZBL": 0.0, "Kr–C": 1.6, "Molière": 5.4}, "of_the_methods_but_Hartree–Fock": {"spread_in_%_of_r²SCAN's_distance": 0.3, "against_ZBL": "they disagree on the sign"}}, {"energy_eV": 3000, "distance_Å": {"r²SCAN": 0.2682, "LDA": 0.2678, "PBE0": 0.2681, "ωB97M-V": 0.2682, "Hartree–Fock": 0.2686, "ZBL": 0.265, "Kr–C": 0.2667, "Molière": 0.2653}, "formulas'_errors_in_%_of_r²SCAN's_distance": {"ZBL": -1.2, "Kr–C": -0.5, "Molière": -1.1}, "of_the_methods_but_Hartree–Fock": {"spread_in_%_of_r²SCAN's_distance": 0.1, "against_ZBL": "all stop the atoms farther apart"}}]}, "momentum_transfer_cross_section": {"about": "The classical scattering integral of 1 − cos θ over the impact area, at that energy in the centre-of-mass frame, by our own quadrature. A calculated curve counts only where it's positive, so the pair's attraction is left out. The nuclear stopping is the energy that the moving atom loses to one at rest, integrated over the impact area, and so is that area times half its loss in a head-on collision. It's for the elements' mean masses, and leaves out electronic stopping.", "values": [{"energy_eV": 100, "area_Å²": {"r²SCAN": 2.5, "LDA": 2.46, "PBE0": 2.49, "ωB97M-V": 2.49, "Hartree–Fock": 2.53, "MP2": 2.5, "CCSD(T)": 2.5, "ZBL": 2.95, "Kr–C": 3.04, "Molière": 3.57}, "formulas'_errors_in_%_of_r²SCAN's_area": {"ZBL": 18.0, "Kr–C": 21.6, "Molière": 43.1}, "nuclear_stopping": {"N on Zr": {"energy_in_the_laboratory_eV": 115, "eV_Å²": {"r²SCAN": 66.5, "ZBL": 78.5}}, "Zr on N": {"energy_in_the_laboratory_eV": 751, "eV_Å²": {"r²SCAN": 433.0, "ZBL": 511.0}}}}, {"energy_eV": 300, "area_Å²": {"r²SCAN": 1.53, "LDA": 1.52, "PBE0": 1.53, "ωB97M-V": 1.53, "Hartree–Fock": 1.54, "MP2": 1.53, "CCSD(T)": 1.53, "ZBL": 1.59, "Kr–C": 1.64, "Molière": 1.94}, "formulas'_errors_in_%_of_r²SCAN's_area": {"ZBL": 4.1, "Kr–C": 7.5, "Molière": 27.3}, "nuclear_stopping": {"N on Zr": {"energy_in_the_laboratory_eV": 346, "eV_Å²": {"r²SCAN": 122.0, "ZBL": 127.0}}, "Zr on N": {"energy_in_the_laboratory_eV": 2254, "eV_Å²": {"r²SCAN": 795.0, "ZBL": 827.0}}}}, {"energy_eV": 1000, "area_Å²": {"r²SCAN": 0.729, "LDA": 0.726, "PBE0": 0.729, "ωB97M-V": 0.73, "Hartree–Fock": 0.733, "MP2": 0.73, "CCSD(T)": 0.731, "ZBL": 0.726, "Kr–C": 0.751, "Molière": 0.844}, "formulas'_errors_in_%_of_r²SCAN's_area": {"ZBL": -0.5, "Kr–C": 3.0, "Molière": 15.7}, "nuclear_stopping": {"N on Zr": {"energy_in_the_laboratory_eV": 1154, "eV_Å²": {"r²SCAN": 194.0, "ZBL": 193.0}}, "Zr on N": {"energy_in_the_laboratory_eV": 7513, "eV_Å²": {"r²SCAN": 1260.0, "ZBL": 1260.0}}}}, {"energy_eV": 3000, "area_Å²": {"r²SCAN": 0.322, "LDA": 0.321, "PBE0": 0.322, "ωB97M-V": 0.322, "Hartree–Fock": 0.322, "ZBL": 0.316, "Kr–C": 0.323, "Molière": 0.334}, "formulas'_errors_in_%_of_r²SCAN's_area": {"ZBL": -1.8, "Kr–C": 0.5, "Molière": 3.9}, "nuclear_stopping": {"N on Zr": {"energy_in_the_laboratory_eV": 3461, "eV_Å²": {"r²SCAN": 257.0, "ZBL": 252.0}}, "Zr on N": {"energy_in_the_laboratory_eV": 22538, "eV_Å²": {"r²SCAN": 1670.0, "ZBL": 1640.0}}}}]}, "electronic_states": {"about": "In r²SCAN. The screening is the energy as a share of the bare nuclei's repulsion. The spin is the excess of electrons with one spin over those with the other, or 2S. Where S² is well over S(S + 1), the determinant mixes several spin states, and its spin needn't be the true ground state's. Other methods' spins are given where their lowest configuration's differs. A dipole is positive if the second atom's end is. The next configuration's energy is over the lowest's, and is given only where one that was run lies within 1 eV. It has to differ in its numbers of σ, π, δ or φ electrons, or of doubly filled orbitals.", "values": [{"distance_Å": 0.15, "screening": 0.345, "electrons": "19 σ, 20 π, 8 δ", "spin": 1, "S²": 0.75, "highest_filled_level_eV": -4.87, "dipole_D": 0.91, "starts_tried": 7}, {"distance_Å": 0.2, "screening": 0.27, "electrons": "19 σ, 20 π, 8 δ", "spin": 1, "S²": 0.75, "highest_filled_level_eV": -4.91, "dipole_D": 0.86, "starts_tried": 8}, {"distance_Å": 0.25, "screening": 0.217, "electrons": "21 σ, 20 π, 6 δ", "spin": 3, "S²": 3.76, "highest_filled_level_eV": -4.63, "dipole_D": -0.12, "starts_tried": 18}, {"distance_Å": 0.3, "screening": 0.172, "electrons": "21 σ, 20 π, 6 δ", "spin": 3, "S²": 3.76, "highest_filled_level_eV": -5.05, "dipole_D": -0.03, "starts_tried": 16}, {"distance_Å": 0.35, "screening": 0.137, "electrons": "21 σ, 20 π, 6 δ", "spin": 3, "S²": 3.76, "highest_filled_level_eV": -4.77, "dipole_D": 0.3, "starts_tried": 15}, {"distance_Å": 0.4, "screening": 0.11, "electrons": "21 σ, 20 π, 6 δ", "spin": 3, "S²": 3.76, "highest_filled_level_eV": -4.34, "dipole_D": 0.57, "starts_tried": 16}, {"distance_Å": 0.45, "screening": 0.0896, "electrons": "21 σ, 20 π, 6 δ", "spin": 3, "S²": 3.76, "highest_filled_level_eV": -3.95, "dipole_D": 0.54, "starts_tried": 16}, {"distance_Å": 0.5, "screening": 0.074, "electrons": "21 σ, 20 π, 6 δ", "spin": 3, "S²": 3.76, "highest_filled_level_eV": -3.65, "dipole_D": 0.32, "starts_tried": 16}, {"distance_Å": 0.6, "screening": 0.0514, "electrons": "21 σ, 20 π, 6 δ", "spin": 3, "S²": 3.75, "highest_filled_level_eV": -3.37, "dipole_D": -0.02, "starts_tried": 16}, {"distance_Å": 0.7, "screening": 0.0349, "electrons": "21 σ, 20 π, 6 δ", "spin": 3, "S²": 3.75, "highest_filled_level_eV": -3.13, "dipole_D": 0.41, "starts_tried": 16}, {"distance_Å": 0.8, "screening": 0.0229, "electrons": "21 σ, 20 π, 6 δ", "spin": 3, "S²": 3.75, "highest_filled_level_eV": -2.2, "dipole_D": 1.32, "spin_in_other_methods": {"ωB97M-V": 1, "CCSD(T)": 1}, "next_configuration_eV": 0.33, "starts_tried": 20}, {"distance_Å": 0.9, "screening": 0.0145, "electrons": "22 σ, 20 π, 5 δ", "spin": 1, "S²": 0.91, "highest_filled_level_eV": -2.15, "dipole_D": 0.8, "next_configuration_eV": 0.49, "starts_tried": 17}, {"distance_Å": 1.0, "screening": 0.0087, "electrons": "23 σ, 20 π, 4 δ", "spin": 1, "S²": 0.75, "highest_filled_level_eV": -2.92, "dipole_D": -2.66, "next_configuration_eV": 0.02, "starts_tried": 16}, {"distance_Å": 1.1, "screening": 0.00477, "electrons": "23 σ, 20 π, 4 δ", "spin": 1, "S²": 0.75, "highest_filled_level_eV": -3.1, "dipole_D": -1.7, "next_configuration_eV": 0.37, "starts_tried": 12}, {"distance_Å": 1.2, "screening": 0.00211, "electrons": "23 σ, 20 π, 4 δ", "spin": 1, "S²": 0.75, "highest_filled_level_eV": -3.33, "dipole_D": -0.61, "next_configuration_eV": 0.61, "starts_tried": 23}, {"distance_Å": 1.3, "screening": 0.000298, "electrons": "23 σ, 20 π, 4 δ", "spin": 1, "S²": 0.75, "highest_filled_level_eV": -3.58, "dipole_D": 0.54, "next_configuration_eV": 0.76, "starts_tried": 23}, {"distance_Å": 1.4, "screening": -0.000938, "electrons": "23 σ, 20 π, 4 δ", "spin": 1, "S²": 0.75, "highest_filled_level_eV": -3.84, "dipole_D": 1.65, "next_configuration_eV": 0.83, "starts_tried": 23}, {"distance_Å": 1.5, "screening": -0.00175, "electrons": "23 σ, 20 π, 4 δ", "spin": 1, "S²": 0.75, "highest_filled_level_eV": -4.09, "dipole_D": 2.64, "next_configuration_eV": 0.83, "starts_tried": 27}]}, "convergence_with_the_basis": [{"distance_Å": 0.25, "r²SCAN_eV": {"double_zeta": 3512.7, "triple_zeta": 3497.4, "quadruple_zeta": 3496.2}, "triple_over_quadruple_in_%": 0.0}, {"distance_Å": 0.6, "r²SCAN_eV": {"double_zeta": 348.3, "triple_zeta": 345.3, "quadruple_zeta": 344.8}, "triple_over_quadruple_in_%": 0.2}, {"distance_Å": 1.0, "r²SCAN_eV": {"double_zeta": 35.68, "triple_zeta": 35.06, "quadruple_zeta": 34.94}, "triple_over_quadruple_in_%": 0.3}, {"distance_Å": 1.2, "r²SCAN_eV": {"double_zeta": 7.311, "triple_zeta": 7.097, "quadruple_zeta": 7.057}, "triple_over_quadruple_in_%": 0.6}], "against_VASP": {"about": "How close VASP's PAW files can come. These are other runs than those above: r²SCAN without spin and with Fermi smearing of 0.3 eV, for the pair and its atoms, so that both codes treat spin and occupations alike. The values are free energies. VASP had its PBE-made files, a cubic box of 11 Å and the stated cutoff. Its error is against PySCF with all electrons, and includes those of its frozen cores, its overlapping spheres, its cutoff and its box, and that of PySCF's basis. The box's reached 3.5% in tests with Cs, at 3 eV. VASP's error is given as a percentage only where the all-electron repulsion is over 3 eV. A null is a run that didn't converge or finish, as VASP's may not where its spheres overlap far.", "values": [{"distance_Å": 0.7, "all_electrons_eV": 198.2, "VASP_eV": {"N and Zr_sv at 400 eV": 167.6, "N_h_GW and Zr_sv_GW at 900 eV": 201.6}, "error_in_%": {"N and Zr_sv at 400 eV": -15.4, "N_h_GW and Zr_sv_GW at 900 eV": 1.7}}, {"distance_Å": 0.8, "all_electrons_eV": 112.0, "VASP_eV": {"N and Zr_sv at 400 eV": 101.3, "N_h_GW and Zr_sv_GW at 900 eV": 113.7}, "error_in_%": {"N and Zr_sv at 400 eV": -9.6, "N_h_GW and Zr_sv_GW at 900 eV": 1.5}}, {"distance_Å": 0.9, "all_electrons_eV": 60.81, "VASP_eV": {"N and Zr_sv at 400 eV": 60.18, "N_h_GW and Zr_sv_GW at 900 eV": 61.75}, "error_in_%": {"N and Zr_sv at 400 eV": -1.0, "N_h_GW and Zr_sv_GW at 900 eV": 1.5}}, {"distance_Å": 1.0, "all_electrons_eV": 30.93, "VASP_eV": {"N and Zr_sv at 400 eV": 33.0, "N_h_GW and Zr_sv_GW at 900 eV": 31.41}, "error_in_%": {"N and Zr_sv at 400 eV": 6.7, "N_h_GW and Zr_sv_GW at 900 eV": 1.6}}, {"distance_Å": 1.1, "all_electrons_eV": 13.49, "VASP_eV": {"N and Zr_sv at 400 eV": 15.64, "N_h_GW and Zr_sv_GW at 900 eV": 13.69}, "error_in_%": {"N and Zr_sv at 400 eV": 15.9, "N_h_GW and Zr_sv_GW at 900 eV": 1.5}}, {"distance_Å": 1.2, "all_electrons_eV": 3.203, "VASP_eV": {"N and Zr_sv at 400 eV": 4.791, "N_h_GW and Zr_sv_GW at 900 eV": 3.273}, "error_in_%": {"N and Zr_sv at 400 eV": 49.6, "N_h_GW and Zr_sv_GW at 900 eV": 2.2}}, {"distance_Å": 1.3, "all_electrons_eV": -2.927, "VASP_eV": {"N and Zr_sv at 400 eV": -1.955, "N_h_GW and Zr_sv_GW at 900 eV": -2.905}}, {"distance_Å": 1.4, "all_electrons_eV": -6.527, "VASP_eV": {"N and Zr_sv at 400 eV": -6.018, "N_h_GW and Zr_sv_GW at 900 eV": -6.524}}, {"distance_Å": 1.5, "all_electrons_eV": -8.507, "VASP_eV": {"N and Zr_sv at 400 eV": -8.259, "N_h_GW and Zr_sv_GW at 900 eV": -8.513}}, {"distance_Å": 1.6, "all_electrons_eV": -9.416, "VASP_eV": {"N and Zr_sv at 400 eV": -9.289, "N_h_GW and Zr_sv_GW at 900 eV": -9.423}}, {"distance_Å": 1.8, "all_electrons_eV": -9.363, "VASP_eV": {"N and Zr_sv at 400 eV": -9.316, "N_h_GW and Zr_sv_GW at 900 eV": -9.361}}, {"distance_Å": 2.0, "all_electrons_eV": -8.167, "VASP_eV": {"N and Zr_sv at 400 eV": -8.146, "N_h_GW and Zr_sv_GW at 900 eV": -8.161}}]}, "notes_on_the_results": {"doubts": ["At 0.8 Å a coupled-cluster amplitude is over 0.25, so one determinant describes the pair poorly, and MP2 and CCSD(T) are less sure there."]}, "run_times": ["a free atom's levels in PySCF, in r²SCAN and then Hartree–Fock, to choose its frozen core, 2 runs (1 atoms): 2 to 7 s each on 16 vCPUs (AMD EPYC).", "all-electron runs of a free atom in PySCF: a search of its configurations in r²SCAN, and then LDA, PBE0, ωB97M-V, Hartree–Fock, MP2 and CCSD(T), 2 runs (1 atoms): 7 to 186 s each on 16 vCPUs (AMD EPYC, Intel Xeon).", "all-electron runs of the pair at each distance in PySCF: a search of its configurations in r²SCAN, and then LDA, PBE0, ωB97M-V, Hartree–Fock, MP2 and CCSD(T) (2 atoms): 1,815 s on 32 vCPUs (Intel Xeon).", "a search of the pair's configurations, in all-electron Hartree–Fock in PySCF (2 atoms): 191 s on 16 vCPUs (AMD EPYC).", "all-electron runs of a free atom in PySCF, from each high-spin filling of its s and d orbitals: r²SCAN, LDA, PBE0, ωB97M-V, Hartree–Fock, MP2 and CCSD(T) (1 atoms): 259 s on 16 vCPUs (AMD EPYC).", "all-electron r²SCAN single points without spin in PySCF, of the pair and its atoms (2 atoms): 131 s on 16 vCPUs (Intel Xeon)."]}